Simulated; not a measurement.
{"series": "The size of Pt on a site of Co in metals", "what_changes": "the host", "about": "These values are gathered from the members' own records, and the series may have further members that aren't given here. A pair of members is compared in the methods that have both. The methods disagree on it if two put it in opposite orders, each by more than any stated margin, and it's otherwise too close to tell if one is within that margin. Signs are counted likewise. A percentage is null where the mean size is within the margin. Agreement between methods doesn't show that they're right.", "quantities": [{"quantity": "the relaxation volume, in Å³", "methods_and_checks": ["Plane-wave PAW DFT, from supercells' stresses, with each method on its own lattice. On about 4×4×4 k-points the main method (PBEsol, or RPBE in Fe, Co and Ni) missed 63 measured volumes of solutes and vacancies in elemental metals by just over 25% of their mean size on average, with every clear sign right, which narrowly fails a mark that was set beforehand. It was worst in iron and for both vacancies that were checked, whose contractions came out about twice the measured ones. No compound was checked. The series' departures from straight lines depend on the k-mesh, and are unsure."], "members": [{"member": "B20 CoSi", "PBEsol": 7.0, "r²SCAN": 7.3, "RPBE": 7.3}, {"member": "fluorite-type CoSi2", "PBEsol": 9.0, "r²SCAN": 9.1, "RPBE": 9.2}], "agreement": {"margin": 0.7, "all methods": {"on_each_member's_sign": {"agree": 2, "disagree": 0}, "on_each_pair's_order": {"agree": 1, "disagree": 0}}, "r²SCAN against PBEsol": {"on_each_member's_sign": {"agree": 2, "disagree": 0}, "on_each_pair's_order": {"agree": 1, "disagree": 0}, "mean_difference": 0.2, "mean_absolute_difference_as_percent_of_the_mean_size": 2.5, "mean_absolute_difference_in_changes_between_members_as_percent_of_their_mean_size": 10.0}, "RPBE against PBEsol": {"on_each_member's_sign": {"agree": 2, "disagree": 0}, "on_each_pair's_order": {"agree": 1, "disagree": 0}, "mean_difference": 0.25, "mean_absolute_difference_as_percent_of_the_mean_size": 3.1, "mean_absolute_difference_in_changes_between_members_as_percent_of_their_mean_size": 5.0}}}]}